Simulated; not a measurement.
{"formula": "PrBS3", "space_group": "Pna2_1", "property": "second-order optical susceptibility", "method": {"name": "r²SCAN perturbation theory to third order, for the electrons at low frequency with the ions held", "program": "Our DFT code, with our own scripts for the figures over directions", "known_error": "In our tests on 17 crystals with gaps over 1.5 eV in r²SCAN, a main entry was typically 15% from the one measured with infrared light and at worst 3 times it, in NaNO₂, and small entries were far rougher."}, "notes": ["The response has local fields but no excitons, and keeps r²SCAN's own gap, which is about 2.8 eV on its k-mesh, though a mesh can miss the band edges.", "d is half of χ⁽²⁾, in Voigt's notation with x, y and z along a, b and c. Symmetry, and Kleinman's at low frequency, gives the entries that aren't listed, and all change sign in the inverted crystal.", "A powder's d is Kurtz and Perry's root mean square over orientations, which ignores phase matching. The largest d is a size, without its sign.", "The tests that give the known error had no compound of Pr.", "The remaining notes are on the crystal's structure and ground state.", "Pr is calculated as trivalent, with its 4f electrons held in the core, so their moment and levels are left out. Its PAW file is pslibrary's, regenerated with an added f projector that was set by agreement with VASP.", "The gap in r²SCAN is usually too narrow, but the 4f levels that are left out, above all Pr's and Tb's, can really lie inside a wide gap, and make the real one narrower still."], "structure": {"cell": {"a": 7.676, "b": 6.034, "c": 8.99}, "sites": [["Pr", "4a", 0.1144, 0.0713, 0], ["B", "4a", 0.146, 0.5963, 0.1715], ["S", "4a", -0.0017, 0.4039, 0.5133], ["S", "4a", 0.1725, 0.8348, 0.2937], ["S", "4a", 0.2041, 0.8665, 0.7022]], "relaxed_in": "r²SCAN", "starting_structure": "a measured one from the Crystallography Open Database"}, "values": {"powder_d_pm_per_V": 14.8, "largest_d_with_pump_and_harmonic_polarised_alike_pm_per_V": 22.3, "light_polarised_for_that_d": "at θ = 59° from z and φ = 90° from x", "d_pm_per_V": {"d32": 22.0, "d33": -19.2, "d31": -3.13}, "refractive_indices_for_light_polarised": {"along a": 2.39, "along b": 2.51, "along c": 2.498}, "miller_ratio_pm_per_V": 0.113}, "ground_state": {"method": "r²SCAN", "program": "our DFT code", "energy_above_hull_meV_per_atom": 0, "magnetic_order_without_4f_moments": "none"}, "notes_on_the_results": {"notes": ["Miller's ratio is the powder's d over the cube of the mean linear susceptibility. The run bounds its own numerical error at 0.47 pm/V in an entry of d."]}, "run_times": {"this_property": ["Our DFT code, r²SCAN DFPT Raman tensors and χ⁽²⁾ with their ground state (20 atoms, 36 k-points, 144-point k-mesh for the field's response in a reduced basis): 11 min on 16 vCPUs (AMD EPYC)."]}}